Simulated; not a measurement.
{"formula": "Nb6Mn5Fe", "space_group": "Immm", "property": "plasma frequency and Fermi velocity", "method": {"name": "r²SCAN", "program": "The DFT code and BoltzTraP2 26.3.1", "known_error": "In our tests on 28 metals, its plasma frequencies missed the measured ones by 13% in the median and were mostly too high, most of all in the magnets Fe and FeSn, at 1.7 and 2.6 times the measured."}, "notes": ["BoltzTraP2 interpolated the bands from 9182 irreducible k-points. The sums over the Fermi surface are at 300 K, without spin–orbit coupling, averaged over magnetic domains. The plasma frequency is Drude's, unscreened. All electrons are taken to have one mean free path λ, which isn't calculated. Correlations that make electrons heavier are left out.", "These are the figures of the magnetic order that is given, and can change much with that order.", "The remaining notes are on the crystal's structure and ground state.", "r²SCAN puts the magnetic metals Cr, Fe and Co too low in energy beside many of their compounds, so one that has been made can seem unstable, most of all where that element is among its competing phases.", "r²SCAN can give a metal moments that are too large, or that the real one lacks, and can choose the wrong order."], "structure": {"cell": {"a": 4.32, "b": 6.108, "c": 12.962}, "sites": [["Nb", "4g", 0, 0.2487, 0], ["Nb", "8l", 0, 0.2506, 0.3328], ["Mn", "2b", 0, 0.5, 0.5], ["Mn", "4i", 0, 0, 0.1669], ["Mn", "4j", 0.5, 0, 0.3334], ["Fe", "2c", 0.5, 0.5, 0]], "relaxed_in": "r²SCAN", "starting_structure": "a calculated one from the Alexandria database"}, "values": {"plasma_frequency_eV": 3.38, "rms_fermi_velocity_1e5_m_per_s": 3.85, "resistivity_times_mean_free_path_1e-16_ohm_m2": 20.1, "lowest_plasma_frequency_eV": 3.34, "highest_plasma_frequency_eV": 3.43, "resistivity_times_mean_free_path_along_best_axis_1e-16_ohm_m2": 17.7, "resistivity_times_mean_free_path_along_worst_axis_1e-16_ohm_m2": 21.8}, "ground_state": {"method": "r²SCAN", "program": "dft", "energy_above_hull_meV_per_atom": 82, "magnetic_order": "antiferromagnetic"}, "notes_on_the_results": {"notes": ["The plasma frequency is 3.43 eV along b, 3.36 along a and 3.34 along c, with a root mean square of 3.38. On their own k-mesh, these sums have 0.42 states per eV and atom at the Fermi level.", "The resistivity times λ is 17.7 × 10⁻¹⁶ Ω m² along b, 21.4 along a and 21.8 along c, with a harmonic mean of 20.1."]}, "run_times": {"this_property": ["r²SCAN single point with band energies, 66 runs (24 atoms, 288 k-points, spin-polarised): from 2.0 min (bands at 279 k-points) to 4.2 min (bands at 278 k-points) on 16 vCPUs (AMD EPYC), summing to 3.4 h.", "BoltzTraP2, band interpolation and Boltzmann transport, 4 runs (24 atoms): from 5 s (26 bands, 72 irreducible k-points) to 14 s (28 bands, 1,171 irreducible k-points) on 4 vCPUs (AMD EPYC), summing to 31 s.", "BoltzTraP2, band interpolation and Boltzmann transport, 2 runs (24 atoms, 28 bands): 55 s (3,775 irreducible k-points) and 3.6 min (9,182 irreducible k-points) on 32 vCPUs (AMD EPYC).", "Together these used 56 vCPU-hours."]}}